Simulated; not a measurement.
{"formula": "AmWO4", "space_group": "C2/c", "property": "relaxed structure and formation energy", "method": {"name": "r²SCAN+U (U = 3 eV on W)", "program": "dft", "known_error": "On oxides and halides with a U in our tests, it missed measured formation enthalpies by 0.03 eV per atom and volumes by 1% on average."}, "notes": ["DFT took every step of the relaxation. No distortion of lower symmetry was looked for, except any that an order of spins or orbitals brings, so the crystal may be unstable against one.", "The values with spin–orbit coupling rest on a further run, with no atom moved and the spins started along c. All the others leave it out.", "The hull is built from a list of measured and predicted phases of these elements, in the same method. Most of those were relaxed by a learned potential and then loosely by DFT, which in a few left the potential's cell as it was.", "The energies of the metals with a U, and of O₂, F₂ and Cl₂, each have a shift that is fitted to measured formation enthalpies.", "The density takes Am's mass number as 243.", "A label such as O1 counts that element's sites, in the structure's order.", "Nearly all the compounds of Am from which the hull is built are copies of like elements' compounds, so a missing competing phase is likelier than usual.", "A partly filled 5f shell has several states in r²SCAN, and a calculation can end in one that is up to 0.1 eV per atom above the lowest, with another gap and another ranking of the magnetic orders. In our tests against measurement, r²SCAN bound trivalent americium too weakly, by about 0.8 eV for each Am atom, and tetravalent by 0.4. So it can make americium divalent where it really isn't.", "The moments on americium are the spins alone, without the orbital moment. In trivalent americium, the usual kind, the orbital moment cancels the spin, so americium may really have no moment.", "Americium has no stable isotope, so this crystal is radioactive.", "Its two gaps alone don't show whether spin–orbit coupling has inverted the bands.", "The formation energy isn't corrected for spin–orbit coupling.", "The magnetic orders were compared without spin–orbit coupling, which is strong on W, and can change which is lowest.", "r²SCAN+U can choose the wrong magnetic order, or give one to a crystal that really has none."], "caution": "Some of these results are doubtful; see the notes after them.", "values": {"formation_energy_eV_per_atom": -2.703, "energy_above_hull_meV_per_atom": 20, "band_gap_eV": 0.0, "states_at_fermi_level_per_eV_per_atom": 0.12, "unenhanced_sommerfeld_coefficient_mJ_per_K2_per_mol_of_atoms": 0.28, "density_g_per_cm3": 10.43, "volume_Å3_per_atom": 13.03, "magnetic_order": "ferromagnetic", "kind_of_order_is_decided_in_this_method": true, "net_moment_μB_per_formula_unit": 7.0, "band_gap_with_spin_orbit_eV": 0.11, "dimensions_of_bonding": 3, "is_polar": false, "nearest_neighbours_Å": {"W–O": 1.86, "Am–O": 2.38}, "neighbours": {"Am": "8 O at 2.38 to 2.57 Å", "W": "6 O (2 at 1.86, 2 at 1.93 and 2 at 2.29 Å)", "O1": "1 W at 1.86 Å and 2 Am at 2.38 and 2.41 Å", "O2": "2 W at 1.93 and 2.29 Å and 2 Am at 2.45 and 2.57 Å"}, "shortest_distances_of_other_pairs_Å": {"W–W": 3.37, "Am–W": 3.55, "Am–Am": 3.81}, "lowest_mixture_of_other_formulas": [{"formula": "Am2WO6", "space_group": "C2/c", "share_of_atoms": 0.75, "formation_energy_eV_per_atom": -2.968, "structure_is_by_analogy": true}, {"formula": "WO2", "space_group": "P4_2/mnm", "share_of_atoms": 0.25, "formation_energy_eV_per_atom": -1.988, "structure_is_from": "the Materials Project"}], "energy_above_that_mixture_meV_per_atom": 20}, "structure": {"cell": {"a": 7.054, "b": 11.232, "c": 5.118, "beta": 129.54}, "sites": [["Am", "4e", 0, 0.1323, 0.25], ["W", "4e", 0, 0.5976, 0.25], ["O", "8f", 0.1437, 0.2924, 0.6512], ["O", "8f", 0.2261, 0.4677, 0.2004]], "relaxed_in": "r²SCAN+U (U = 3 eV on W)", "before_relaxation": {"source": "a guess, made by putting other elements into another crystal's structure, with its cell estimated from like compounds, by learned potentials and a fit to DFT's volumes", "space_group": "C2/c", "cell": {"a": 7.363, "b": 11.413, "c": 5.198, "beta": 133.49}, "sites": [["Am", "4e", 0, 0.1253, 0.25], ["W", "4e", 0, 0.6214, 0.25], ["O", "8f", 0.1509, 0.2914, 0.6609], ["O", "8f", 0.2367, 0.46, 0.1443]]}}, "notes_on_the_results": {"notes": ["The states at the Fermi level are averaged over about 0.1 eV. Its bands overlap so little that this average may be what gives it most of them, so they and the Sommerfeld coefficient are only rough.", "Through its 8 O, Am shares edges with 4 Am and 4 W, and corners with 4 W. Through its 6 O, W shares edges with 4 Am and 2 W, and corners with 4 Am.", "The formation energy is relative to distorted double hcp Am (antiferromagnetic in r²SCAN, unlike the real metal), W's fitted energy and O₂'s fitted energy.", "Another structure of this formula, one built by analogy in space group P2/c, lies 5 meV per atom above the crystal, which counts as a tie, and has nearly the same volume.", "Occupations of the d shells' natural orbitals, out of 1 for each spin, with U = 3 eV on W: W, majority 0.92, 0.37, 0.36, 0.34, 0.32 and minority 0.35, 0.34, 0.29, 0.26, 0.20.", "The electrons with a U may settle in several states, and this is the lowest that a search found in this cell.", "Any gap is under 0.05 eV, as the valence and conduction bands touch or nearly do. They are at most 0.03 eV apart. r²SCAN puts the filled 5f levels of americium too high and the empty ones too low, which can close a gap, and then makes its magnetic order unreliable.", "A U works against bonds between atoms of Mo or W, and favours moments in their place. In our tests the U stretched the Mo–Mo pairs of four halides 0.6 to 0.7 Å beyond their measured lengths, which r²SCAN alone missed by 0.2 to 0.3. It stretched two other crystals' by 0.2, and left several as they were. In this crystal, atoms of Mo or W have moments, and their polyhedra share edges or faces. Not all such neighbours really bond. But if these do, their moments, their couplings and the gap may be false, and a form with shorter bonds may be more stable. An oxide may also seem much more stable than it is: of 36 with such moments, the U lowered the energy above the hull in 28, and by over 100 meV per atom in 11.", "The crystal comes out as a metal with its U, which suits insulators: a U favours moments, and an order of charges or orbitals that would open a gap can be missed."]}, "run_times": {"relaxation_and_ground_state": ["r²SCAN+U single point, 9 runs (12 atoms, spin-polarised): from 15 s (32 k-points, light settings) to 2.3 min (144 k-points, light settings) on 4 vCPUs (Intel Xeon), summing to 11 min.", "r²SCAN+U single point, 20 runs (spin-polarised): from 18 s (24 atoms, 72 k-points, light settings) to 2.2 min (24 atoms, 270 k-points) on 16 vCPUs, summing to 16 min.", "r²SCAN+U search for the lowest filling of the orbitals, 2 runs (12 atoms, 16 k-points, spin-polarised, light settings): 13 s to 2.4 min each on 4 vCPUs (Intel Xeon).", "r²SCAN+U relaxation, 8 runs (spin-polarised): from 65 s (24 atoms, 64 k-points, 2 steps) to 62 min (48 atoms, 72 k-points, 18 steps) on 16 vCPUs (Intel Xeon), summing to 99 min.", "r²SCAN+U single point with band energies, 4 runs (12 atoms, 540 k-points, spin-polarised): from 58 s (bands at 15 k-points) to 1.8 min (bands at 17 k-points) on 16 vCPUs (Intel Xeon), summing to 5.8 min.", "r²SCAN+U single point with density of states (12 atoms, 128 k-points, 1,024-point k-mesh for the density of states, spin-polarised): 32 s on 16 vCPUs (Intel Xeon).", "r²SCAN+U+SOC single point with density of states (12 atoms, 128 k-points, 1,024-point k-mesh for the density of states): 5.3 min on 16 vCPUs (Intel Xeon).", "r²SCAN+U+SOC single point with band energies, 2 runs (12 atoms, 128 k-points): 3.9 min (bands at 18 k-points) and 6.8 min (with a search for the band edges over many further k-points) on 16 vCPUs (Intel Xeon).", "Together these used 38 vCPU-hours."]}}